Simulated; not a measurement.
{"formula": "TlAcF4", "space_group": "I4_1/amd", "property": "spin–orbit splittings at the band edges", "method": {"name": "r²SCAN with spin–orbit coupling", "program": "dft", "known_error": "In our tests on 11 semiconductors with no atom heavier than tellurium, r²SCAN's split-off energies were typically 5% under the measured ones (in Carrier and Wei, arXiv:cond-mat/0403409), while its gaps are usually too narrow, and its spin splittings have had only one test against measurement (Sakano et al., arXiv:1205.3005)."}, "notes": ["The bands, and so the gap, were made self-consistent with spin–orbit coupling, with no atom moved.", "The crystal has an inversion, which with time reversal keeps every level twofold, so no band's spins are split.", "Coordinates of k are in the reciprocal axes of the conventional cell.", "The remaining notes are on the crystal's structure and ground state.", "Without spin–orbit coupling, the gap in r²SCAN of a halide of Tl or Pb is typically about 10% too narrow.", "With spin–orbit coupling a gap in r²SCAN is usually too narrow, so it needn't be nearer the real one than the gap without."], "structure": {"origin_choice": 2, "cell": {"a": 6.283, "c": 11.866}, "sites": [["Tl", "4a", 0, 0.75, 0.125], ["Ac", "4b", 0, 0.25, 0.375], ["F", "16f", 0.2896, 0, 0]], "relaxed_in": "r²SCAN", "starting_structure": "a calculated one from the Open Quantum Materials Database"}, "values": {"r²SCAN_gap_without_the_coupling_eV": 5.0, "r²SCAN_gap_with_the_coupling_eV": 4.81, "valence_top_at": "near k = (0.41, 0.41, 0)", "conduction_bottom_at": "near k = (0.54, 0, 0)", "valence_spin_splitting_meV": 0, "valence_spin_splitting_coefficient_α_eV_Å": 0, "conduction_spin_splitting_meV": 0, "conduction_spin_splitting_coefficient_α_eV_Å": 0}, "ground_state": {"method": "r²SCAN", "program": "dft", "energy_above_hull_meV_per_atom": 61, "magnetic_order": "none"}, "notes_on_the_results": {"notes": ["Without the coupling, neither edge is a threefold level that lies clear of the other bands, so no split-off energy is given."]}, "run_times": {"this_property": ["r²SCAN+SOC single point with band energies (12 atoms, 36 k-points, with a search for the band edges over many further k-points): 76 s on 16 vCPUs (AMD EPYC)."]}}